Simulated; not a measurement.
{"formula": "AgMg(SeO3)2", "space_group": "C2/m", "property": "band gap", "method": {"name": "HSE06, without phonons or spin–orbit coupling", "program": "dft", "known_error": "We have no test on such magnets, and in our tests on 44 magnetic insulators of 3d metals HSE06 missed the measured gap by 0.7 eV on average."}, "notes": ["Whether the gap is direct is judged in the zone of the magnetic cell, which is twice as large as the crystal's primitive cell and folds its bands.", "The remaining notes are on the crystal's structure and ground state.", "r²SCAN can choose the wrong magnetic order, or give one to a crystal that really has none."], "values": {"band_gap_eV": 2.11, "gap_type": "indirect", "least_direct_gap_eV": 2.18, "sizes_of_the_largest_moments_within_atomic_spheres_μB": {"Ag": 0.48, "O": 0.11}}, "structure": {"cell": {"a": 8.291, "b": 5.443, "c": 6.5, "beta": 94.23}, "sites": [["Ag", "2a", 0, 0, 0], ["Mg", "2c", 0, 0, 0.5], ["Se", "4i", 0.3502, 0, 0.7728], ["O", "4i", 0.2437, 0, 0.5504], ["O", "8j", 0.0161, 0.2568, 0.2512]], "relaxed_in": "r²SCAN", "starting_structure": "a calculated one from the Open Quantum Materials Database"}, "ground_state": {"method": "r²SCAN", "program": "dft", "energy_above_hull_meV_per_atom": 83, "band_gap_eV": 0.83, "magnetic_order": "antiferromagnetic"}, "run_times": {"this_property": ["HSE06 single point with band energies (20 atoms, 32 k-points, bands at 4 k-points, spin-polarised): 42 s on 16 vCPUs (AMD EPYC)."]}}